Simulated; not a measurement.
{"property": "capture of carriers at a defect's level", "host": "4H-SiC", "formula": "SiC", "space_group": "P6_3mc", "defect": "N on a site of C next to O on a site of C", "symbol": "N_C–O_C", "level": "(0/-1)", "lies_on": "the hexagonal site of C and the quasi-cubic site of C", "method": "Every value is calculated by DFT, and not measured, in our plane-wave PAW DFT code. Each is under its method's name: the screened hybrid HSE06; DD-r²SCAN, which is r²SCAN with a share of 1/ε∞ = 0.151 of unscreened exact exchange; the middle-range hybrid HISS; or plain r²SCAN, whose gap is too narrow. The cell has 160 sites, on r²SCAN's lattice, with a shifted 2×2×2 k-mesh and smooth cutoffs centred on 510 eV (HSE06 and HISS) and 540 eV (DD-r²SCAN and r²SCAN). Each charge's start came from a search of many sites, shapes and spins in r²SCAN and HSE06, on an earlier build. HSE06 relaxed those starts. To find two states that a downhill path joins, one charge's structure is then given the other charge and relaxed. Each method relaxed both states at those spins, and followed each along the line through the minima, with closed shells kept unpolarised. Lower electronic states were searched for at both minima's structures, and not at the other points. The points take a looser SCF tolerance than the default, which moved a test's energy by under 0.2 meV. Where the carrier leaves its orbital on the defect, the difference of the two curves is extended as a straight line. Levels have Kumagai and Oba's correction (Phys. Rev. B 89, 195205), and count from that method's own band edges. The ions beyond the cell are added, as a second vibration that a point charge displaces, to the relaxation energies, Huang–Rhys factors, light, barriers and cross-sections. Cross-sections follow Alkauskas, Yan and Van de Walle (Phys. Rev. B 90, 075202), on each method's anharmonic curves. All take HSE06's electron–phonon coupling with the bands within 26 meV of the edge, uncorrected for the cell's charge, and a point charge's Sommerfeld factor at HSE06's harmonic mean mass. That analysis is by our own code. There is no spin–orbit coupling, dispersion term, vibrational entropy or narrowing of the gap by vibrations.", "lab_check": {"result": "This kind missed most of the marks that were set before it was compared with measurements. Only its levels passed. The figures are HSE06's, mostly for Si, Ge and GaN, and no gate oxide or silicon nitride was checked.", "levels": "Passed in HSE06 and DD-r²SCAN, and missed in the other two. 55 of 57 were found, and missed by 0.13 eV on average (10% of the gap), and by up to 0.67. DD-r²SCAN's missed by 0.13, HISS's by 0.18 and r²SCAN's by 0.28. Differences within a host missed by 0.14 eV, which is 90% of their mean size, though those over 0.2 eV had the right sign in 93% of pairs. The only three in oxides (Ga₂O₃ and ZnO) were all about 0.4 eV too shallow (34 to 71% of their depth). HSE06's gaps of GaN and AlN are 8% too narrow, and the other hybrids' 5 to 16% too wide. Oxides' gaps may be further off.", "relaxation_energies": "Missed. 20 were too large by 0.17 eV on average (53% of the measured mean), as an offset and not a factor, and the other hybrids' were larger still. In GaN about 0.07 eV of that comes from how the measured ones are defined. Changes within a host were good to 28%, and those over 0.1 eV had the right sign in 96% of pairs. Ten phonon energies were 37% too low, largely as they leave out the ions beyond the cell.", "light": "Missed. All 16 energies were too low, by 0.45 eV on average (17%; DD-r²SCAN's missed by 12% and HISS's by 11%) and by up to 1.3 in ZnO, though changes over 0.2 eV within a host all had the right sign. Ten widths in GaN were within 11% on average, but their order was unreliable.", "cross_sections": "Missed badly. 30 of 44 got a value. The 16 that release under three times their relaxation energy were off by a median factor of 10, and by up to 10⁵. The other 14 were off by a median factor of about 6,000, and by up to 10¹⁰ or more, nearly all too low, as were all 7 at attractive centres.", "barriers": "Missed. The cross-sections' own had a value for only 11, which missed by 0.02 eV on average, or as much as their size. Of the 16 classical barriers on the curves, 8 were under 0.1 eV, and the rest were 0.12 to 2.3 eV. So a high barrier or a small cross-section here doesn't show that the real capture is slow."}, "known_error": "A random sample, of 69 levels of 25 defects, was repeated in HSE06 in a cell about twice as large, at one k-point. In gaps over 2 eV the levels moved by 0.3% of the gap on average, the relaxation energies by 1.5% of their mean and the barriers by 5% of theirs. In narrower gaps those were 1.3%, 7% and 27%, the last mostly in a few cases. Cross-sections typically moved under twofold, but at worst by over 10⁵ (in Ge). By the later, fuller set of those repeats, about one in nine distances between the minima, and one in seven Huang–Rhys factors, moved by 10% or more. Searching 26 crossings in all coordinates changed their barriers by about 20% of their mean, and lowered 5 by over 0.1 eV. In a small cell, VASP's HSE06 repeated 172 sums of the two relaxation energies to 0.3% of their mean in the wider gaps, and to 0.5% in the narrower. In one more it ended in another electronic state, and was 55% higher. A barrier that rests on an extended curve is rough. Searching 61 defects again, with three times the random moves, found a lower state at 7 of their 183 stable charges (4%).", "definitions": "Q is the mass-weighted distance along the straight line from the higher charge's minimum (x = 0) to the lower's (x = 1). A charge's relaxation energy is its energy at the other's structure above its own minimum. Its phonon energy is from the cell's curvature along Q about that minimum, and its Huang–Rhys factor counts the phonons in its relaxation. A barrier on the curves is the least classical energy at which the two states meet, with the carrier at its band's edge. Tunnelling or a crossing off the line can make a real activation energy far lower, and a repulsive centre's field adds to it. Marcus's is (released − λ)²/4λ, for the mean relaxation energy λ, where the two are within twofold. A capture is inverted if it releases more than the final charge's relaxation energy. Light's energies are vertical ones, between the level and that band's edge. They're given where they lie in the gap and both charges keep the carrier on the defect, and don't show that it glows. A width is at half height, for a Gaussian. It takes one vibration along the line for all those in the cell, and so is narrower than they would give wherever soft and stiff ones both take part. A cross-section is for direct capture by many phonons alone, into one final structure, and is the coefficient over √(3kT/m), with the density-of-states mass. It leaves out capture through excited or hydrogen-like states, other vibrations, Auger capture and light, so a real one can be far larger. The carrier is taken to be in its band, though many oxides trap holes by themselves. A host's atom between the sites, with an empty site beside it, has sometimes just swung aside by about 1 Å, with its bonds whole. A small v is a vacancy.", "notes_with_values_in_HSE06_unless_they_name_another_method": ["Some of these results are doubtful; see the notes after them."], "band_gap_eV": {"HSE06": 3.14, "DD-r²SCAN": 3.5, "HISS": 3.68, "r²SCAN": 2.61}, "level_above_valence_band_eV": {"HSE06": 2.73, "DD-r²SCAN": 2.85, "HISS": 3.04, "r²SCAN": 2.35}, "distance_between_the_minima_u½Å": {"HSE06": 4.46, "DD-r²SCAN": 4.5, "HISS": 4.44, "r²SCAN": 4.4}, "longest_move_of_an_atom_Å": {"HSE06": 0.9, "DD-r²SCAN": 0.9, "HISS": 0.89, "r²SCAN": 0.89}, "part_of_each_relaxation_energy_from_ions_beyond_the_cell_eV": 0.09, "states": [{"charge": 0, "net_spin_μB": 1, "structure_in_HSE06": "One O lies 0.67 Å from a 4-fold site of C, with 3 Si at 1.79 to 1.82 Å. One N lies on a 4-fold site of C, with 3 Si at 1.79 Å. Those two atoms are 2.79 Å apart. Of the host's other atoms, these have drawn together: Si–Si from 3.08 to 2.38 Å.", "relaxation_energy_eV": {"HSE06": 0.73, "DD-r²SCAN": 0.65, "HISS": 0.67, "r²SCAN": 0.69}, "phonon_energy_meV": {"HSE06": 41, "DD-r²SCAN": 45, "HISS": 43, "r²SCAN": 40}, "Huang_Rhys_factor": {"HSE06": 16.0, "DD-r²SCAN": 13.0, "HISS": 14.0, "r²SCAN": 16.0}}, {"charge": -1, "net_spin_μB": 0, "structure_in_HSE06": "One O lies between the sites, with 2 Si at 1.64 to 1.66 Å. One N lies 0.38 Å from a 4-fold site of C, with 3 Si at 1.74 to 1.79 Å. A 4-fold site of C is empty, 1.25 Å from the O and 3.41 Å from the N. Those two atoms are 2.45 Å apart. Of the host's other atoms, these have drawn together: Si–Si from 3.08 to 2.34 Å.", "relaxation_is_a_rough_one_from_an_extended_curve_in": "HSE06, DD-r²SCAN, HISS and r²SCAN", "relaxation_energy_eV": {"HSE06": 0.96, "DD-r²SCAN": 1.02, "HISS": 1.18, "r²SCAN": 1.02}, "phonon_energy_meV": {"HSE06": 35, "DD-r²SCAN": 36, "HISS": 37, "r²SCAN": 34}, "Huang_Rhys_factor": {"HSE06": 26.0, "DD-r²SCAN": 27.0, "HISS": 30.0, "r²SCAN": 28.0}}], "electron_capture": {"reaction": "N_C–O_C(0) + e⁻ → N_C–O_C(-1)", "centre": "neutral", "energy_released_eV": {"HSE06": 0.42, "DD-r²SCAN": 0.65, "HISS": 0.64, "r²SCAN": 0.25}, "barrier_rests_on_an_extended_curve_in": "DD-r²SCAN", "Marcus's_barrier_eV": {"HSE06": 0.05, "DD-r²SCAN": 0.01, "HISS": 0.02, "r²SCAN": 0.11}, "absorbed_light_that_frees_the_carrier_eV": {"HSE06": 1.14, "DD-r²SCAN": 1.3, "HISS": 1.31, "r²SCAN": 0.95}, "direct_multiphonon_cross_section_at_300_K_cm²": {"HSE06": 3.2e-17, "DD-r²SCAN": 3.6e-16, "HISS": 1e-16, "r²SCAN": 1.3e-17}, "its_range_among_the_hybrids_in_decades": 1.1, "in_HSE06": {"coupling_eV_per_u½Å": 0.046, "coupling_taken_at": "N_C–O_C(-1)", "Sommerfeld_factor_at_300_K": 1.0, "coefficient_at_300_K_cm³_per_s": 6.3e-10, "cross_section_cm²": {"150 K": 7.6e-20, "450 K": 2.3e-16}, "its_activation_energy_near_300_K_eV": 0.16}}, "hole_capture": {"reaction": "N_C–O_C(-1) + h⁺ → N_C–O_C(0)", "centre": "attractive", "energy_released_eV": {"HSE06": 2.73, "DD-r²SCAN": 2.85, "HISS": 3.04, "r²SCAN": 2.35}, "barrier_on_the_curves_eV": {"HSE06": "over 2.5", "DD-r²SCAN": "over 2.5", "HISS": "over 2.5", "r²SCAN": "over 2.5"}, "Marcus's_barrier_eV": {"HSE06": 1.04, "DD-r²SCAN": 1.22, "HISS": 1.22, "r²SCAN": 0.65}, "emitted_light_eV": {"HSE06": 2.0, "DD-r²SCAN": 2.2, "HISS": 2.37, "r²SCAN": 1.66}, "its_width_at_0_K_eV": {"HSE06": 0.32, "DD-r²SCAN": 0.31, "HISS": 0.32, "r²SCAN": 0.31}, "doubts_on_the_cross_section": "In HSE06 the capture releases over three times its relaxation energy, where one vibration gives far too little, and other routes usually take over. An attractive centre often captures much faster through its hydrogen-like states.", "direct_multiphonon_cross_section_at_300_K_cm²": {"HSE06": "under 1e-24", "DD-r²SCAN": "under 1e-24", "HISS": "under 1e-24", "r²SCAN": "under 1e-24"}, "in_HSE06": {"coupling_eV_per_u½Å": 0.084, "coupling_taken_at": "N_C–O_C(-1)", "Sommerfeld_factor_at_300_K": 13.0}}, "agreement_between_methods": {"the_level_lies": {"in the gap's upper half": "HSE06, DD-r²SCAN, HISS and r²SCAN"}, "the_lower_barrier_on_the_curves_is": {"the electron's": "HSE06, DD-r²SCAN, HISS and r²SCAN"}, "the_electron's_capture_is": {"not inverted": "HSE06, DD-r²SCAN, HISS and r²SCAN"}, "the_hole's_capture_is": {"inverted": "HSE06, DD-r²SCAN, HISS and r²SCAN"}, "range_of_λ_among_the_hybrids_as_percent_of_its_mean": 10}, "atoms_in_HSE06": {"orbital_that_takes_the_carrier": "By Löwdin's projections at x = 0.5 and one k-point, which can make like atoms differ, it has 27% on Si2 (mostly p), 9% on Si5 (mostly p), 8% on Si7 (mostly p) and 6% on O1 (mostly p), and 13% on the half of the atoms that is furthest from the defect.", "bonds_and_near_distances_that_change_most_Å_from_0_to_-1": ["Si2–O1 1.786 → 2.624", "Si6–O1 1.817 → 1.662", "Si5–O1 1.793 → 1.640", "Si2–C1 1.849 → 1.967", "C3–Si7 1.865 → 1.955", "Si8–C2 1.914 → 1.856"], "columns": "atom | place at x = 0, in Å from the defect's middle | move to x = 1, in Å | moments at x = 0 and 1, in μB | Bader charges likewise", "nearest_atoms": ["O1 | -0.01 0.68 1.22 | 0.67 -0.11 -0.59 | 0.04 0.00 | -1.78 -1.73", "N1 | 0.01 -0.68 -1.22 | -0.02 -0.10 -0.08 | 0.01 0.00 | -2.35 -2.36", "Si1 | 1.52 -1.37 -0.55 | -0.02 0.03 0.04 | 0.01 0.00 | 2.93 2.94", "Si2 | -1.58 0.32 2.00 | 0.04 0.24 0.07 | 0.04 0.00 | 2.90 1.89", "Si3 | 0.02 -0.49 -2.99 | -0.01 -0.01 -0.03 | 0.00 0.00 | 2.93 2.94", "Si4 | -1.49 -1.38 -0.55 | 0.00 0.03 0.01 | 0.01 0.00 | 2.93 2.93", "Si5 | 0.02 1.92 -0.08 | 0.08 -0.01 -0.07 | 0.08 0.00 | 2.06 2.06", "Si6 | 1.59 0.35 2.00 | 0.08 -0.04 -0.08 | 0.07 0.00 | 2.87 2.92", "C1 | -1.54 -1.41 1.35 | 0.06 0.14 0.01 | 0.00 0.00 | -2.87 -2.80", "Si7 | 0.04 3.30 1.86 | -0.09 -0.19 -0.01 | 0.10 0.00 | 2.10 2.06", "C2 | -3.02 1.33 1.37 | -0.11 0.02 0.01 | 0.01 0.00 | -2.87 -2.88", "C3 | 1.63 4.13 1.38 | -0.04 -0.08 0.02 | 0.01 0.00 | -2.91 -2.85", "Si8 | -4.59 0.44 2.00 | -0.03 0.01 0.01 | 0.01 0.00 | 2.83 2.86"]}, "curves_in_HSE06": {"columns": "x | Q in u½Å | the cell's energy in eV above its own minimum, of N_C–O_C(0) | of N_C–O_C(-1). Brackets mark a point that the curve leaves out, as one charge's electrons are changing their state there or before it, and a dash one that wasn't obtained.", "points": ["-0.55 | -2.46 | 2.641 | (3.314)", "-0.43 | -1.94 | 1.435 | (2.129)", "-0.31 | -1.38 | 0.616 | (1.325)", "-0.24 | -1.09 | 0.353 | (1.067)", "0.00 | 0.00 | 0.000 | (0.689)", "0.12 | 0.56 | 0.044 | (0.685)", "0.25 | 1.11 | 0.121 | (0.683)", "0.38 | 1.67 | 0.178 | 0.621", "0.50 | 2.23 | 0.219 | 0.489", "0.62 | 2.79 | 0.270 | 0.320", "0.75 | 3.34 | 0.351 | 0.158", "0.88 | 3.90 | 0.471 | 0.043", "1.00 | 4.46 | 0.638 | 0.000", "1.23 | 5.48 | 1.118 | 0.167", "1.43 | 6.37 | 1.783 | 0.620", "1.63 | 7.28 | 2.751 | 1.413", "1.84 | 8.21 | 4.094 | 2.608"]}, "host_crystal": {"primitive_cell_Å": ["3.0779 0.0000 0.0000", "-1.5390 2.6655 0.0000", "0.0000 0.0000 10.0772"], "supercell_matrix": [[0, 4, 0], [2, -1, -1], [-5, -2, 0]], "nearest_image_Å": 12.3, "means_over_directions_in_r²SCAN": {"optical_permittivity": 6.64, "static_permittivity": 10.0, "mean_longitudinal_optical_phonon_meV": 121}, "masses_of_one_band_and_valley_in_HSE06": {"electron": {"density_of_states": 0.35, "harmonic_mean": 0.34}, "hole": {"density_of_states": 1.6, "harmonic_mean": 0.68}}}, "notes_on_the_results": {"notes_with_values_in_HSE06_unless_they_name_another_method": ["This N_C–O_C(0) lies 0.08 eV above the lowest that was found at that charge, and so is metastable. The level between the two charges' lowest states is at 2.80 eV from the valence band's edge.", "N_C–O_C(0) is never the lowest charge (a negative U), by at least 0.08 eV: +1 and -1 are equal at 2.88 eV from the valence band's edge, though their lowest states and its own aren't all on one kind of site.", "In N_C–O_C(-1), O has left its site.", "In HSE06, DD-r²SCAN, HISS and r²SCAN the bound on the hole's barrier holds only on this straight line. Two parabolas with the mean relaxation energy would cross at under half that height, so a bent path may be far lower.", "In HSE06, DD-r²SCAN, HISS and r²SCAN an atom moves by over 0.6 Å, so one straight vibration describes the change only roughly."]}, "run_times": ["HSE06 relaxation and search for lower electronic states in our DFT code, 4 runs (160 atoms): 25 to 43 s each on one H100.", "HSE06 in our DFT code: both charges' relaxations, the points of both curves, and the searches for lower electronic states (160 atoms): 251 s on one H100.", "HSE06 relaxation of the perfect supercell, and band edges in the primitive cell, in our DFT code (160 atoms): 17 s on one H200.", "HSE06 electron–phonon couplings with the band edges in our DFT code (160 atoms): 158 s on one H100.", "DD-r²SCAN in our DFT code: both charges' relaxations, the points of both curves, and the searches for lower electronic states (160 atoms): 452 s on one H100.", "DD-r²SCAN relaxation of the perfect supercell, and band edges in the primitive cell, in our DFT code (160 atoms): 22 s on one H200.", "HISS in our DFT code: both charges' relaxations, the points of both curves, and the searches for lower electronic states (160 atoms): 422 s on one H100.", "HISS relaxation of the perfect supercell, and band edges in the primitive cell, in our DFT code (160 atoms): 24 s on one H200.", "r²SCAN in our DFT code: both charges' relaxations, the points of both curves, and the searches for lower electronic states (160 atoms): 1,926 s on 32 vCPUs (AMD EPYC 9755).", "r²SCAN relaxation of the perfect supercell, and band edges in the primitive cell, in our DFT code (160 atoms): 27 s on 32 vCPUs (AMD EPYC)."]}